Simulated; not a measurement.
{"formula": "ScGa2Br5", "space_group": "C2/c", "property": "effective masses", "method": {"name": "r²SCAN+rVV10 without spin–orbit coupling or phonons, as the bare bands' conductivity masses, averaged over each edge's carriers at 300 K", "program": "The DFT code and BoltzTraP2 26.3.1", "known_error": "In our tests against HSE06 with spin–orbit coupling, r²SCAN's mean masses were 8% off for the electrons of 12 semiconductors and 13% off for the holes of nine, which were mostly too light."}, "notes": ["A carrier's mass is the harmonic mean over directions.", "The distance to the next band is the least at one k-point, among the states within 0.1 eV of the edge.", "Coordinates of k are in the reciprocal axes of the conventional cell.", "The remaining notes are on the crystal's structure and ground state.", "The gap of a halide in r²SCAN+rVV10 is typically 25 to 35% too narrow, by our tests."], "caution": "The crystal's structure or ground state is in some doubt; see the notes after the results.", "values": {"electron_mass_mₑ": 1.4, "electron_masses_by_direction_mₑ": {"along b": 0.83, "at 3° from c": 1.2, "at 3° from the normal to the bc plane": 11}, "electron_density_of_states_mass_mₑ": 2.4, "effective_density_of_conduction_states_at_300_K_per_cm3": 9.4e+19, "conduction_bottom_at": "zone-boundary point k = (0.5, 0.5, 0)", "distance_to_the_next_conduction_band_eV": 0.08, "hole_mass_mₑ": 1.8, "hole_masses_by_direction_mₑ": {"at 9° from the normal to the ab plane": 0.75, "at 9° from a": 5.2, "along b": 7.3}, "hole_density_of_states_mass_mₑ": 4.6, "effective_density_of_valence_states_at_300_K_per_cm3": 2.5e+20, "valence_top_at": "near k = (0.47, 0.02, −0.13)", "distance_to_the_next_valence_band_eV": 0.1}, "structure": {"cell": {"a": 17.83, "b": 6.589, "c": 9.694, "beta": 126.1}, "sites": [["Sc", "4a", 0, 0, 0], ["Ga", "8f", 0.1897, 0.5743, 0.3385], ["Br", "4e", 0, 0.8246, 0.25], ["Br", "8f", 0.079, 0.3253, 0.4908], ["Br", "8f", 0.1685, 0.151, 0.2297]], "relaxed_in": "r²SCAN+rVV10", "starting_structure": "a calculated one from the Alexandria database"}, "ground_state": {"method": "r²SCAN+rVV10", "program": "dft", "energy_above_hull_meV_per_atom": 87, "magnetic_order": "none"}, "notes_on_the_results": {"notes": ["The remaining notes are on the crystal's structure and ground state.", "The crystal's relaxation moved far from the starting structure."]}, "run_times": {"this_property": ["r²SCAN+rVV10 single point with band energies, 6 runs (16 atoms, 24 k-points): from 11 s (bands at 36 k-points) to 60 s (bands at 320 k-points) on 16 vCPUs, summing to 2.6 min.", "r²SCAN+rVV10 single point with band energies (16 atoms, 24 k-points, bands at 1 k-point): 15 s on 4 vCPUs (Intel Xeon).", "BoltzTraP2, band interpolation and Boltzmann transport (16 atoms, 7 bands, 627 irreducible k-points): 15 s on 4 vCPUs (Intel Xeon).", "Together these used 43 vCPU-minutes."]}}